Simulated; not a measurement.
{"formula": "C15H7FO2", "space_group": "P-1", "property": "relaxed structure and formation energy", "method": {"name": "r²SCAN+rVV10", "program": "dft", "known_error": "On molecular and organic crystals with hydrogen in our tests, none with a Hubbard U, it put 14 formation energies 0.1 eV per atom below their measured enthalpies, and made volumes 5% too small, on average. Its competing phases and elements may have used any of our builds. Put on one zero, their energies agreed within 0.13 meV per atom in nine of ten, but about one magnetic run in fifty ended in another state."}, "notes": ["The hull is built from a list of measured and predicted phases of these elements, in the same method. Most of those were relaxed by a learned potential and then loosely by DFT, which in a few left the potential's cell as it was.", "The formation energy leaves out zero-point energy, which matters with so much hydrogen.", "The cohesive energy is relative to free atoms, and not to free molecules.", "An organic compound can lie far above the hull and still keep, since its bonds change only over high barriers.", "The groups are judged by their atoms' distances, and leave out bonds to metals.", "A label such as C1 counts that element's sites, in the structure's order.", "The formation energy is relative to graphite, H₂ molecules, O₂ molecules and F₂ molecules.", "Our list of phases has no other structure of this formula, so none was compared.", "In a crystal of molecules, the gap in r²SCAN+rVV10 was typically 35 to 45% narrower than by G₀W₀ in our tests."], "structure": {"cell": {"a": 6.992, "b": 9.074, "c": 9.312, "alpha": 67.53, "beta": 88.64, "gamma": 67}, "sites": [["C", "2i", 0.1376, 0.131, 0.2721], ["C", "2i", 0.1534, 0.2385, 0.1209], ["C", "2i", 0.1697, 0.9586, 0.3114], ["C", "2i", 0.2001, 0.1687, 0.009], ["C", "2i", 0.2175, 0.8866, 0.2], ["C", "2i", 0.2252, 0.3904, 0.7398], ["C", "2i", 0.2301, 0.9949, 0.0532], ["C", "2i", 0.2329, 0.2304, 0.8435], ["C", "2i", 0.2644, 0.4117, 0.5869], ["C", "2i", 0.2812, 0.0907, 0.7943], ["C", "2i", 0.2819, 0.9383, 0.9282], ["C", "2i", 0.3048, 0.6548, 0.1132], ["C", "2i", 0.3101, 0.2758, 0.5383], ["C", "2i", 0.319, 0.1135, 0.6422], ["C", "2i", 0.3205, 0.7699, 0.9586], ["H", "2i", 0.1009, 0.1809, 0.3626], ["H", "2i", 0.1353, 0.3701, 0.0973], ["H", "2i", 0.1907, 0.4972, 0.7764], ["H", "2i", 0.2587, 0.536, 0.5039], ["H", "2i", 0.3388, 0.2988, 0.4183], ["H", "2i", 0.3555, 0.0067, 0.6052], ["H", "2i", 0.3678, 0.7097, 0.8758], ["O", "2i", 0.2509, 0.7195, 0.2304], ["O", "2i", 0.3342, 0.5031, 0.1523], ["F", "2i", 0.1592, 0.8583, 0.4585]], "relaxed_in": "r²SCAN+rVV10", "before_relaxation": {"source": "a measured one from the Crystallography Open Database", "space_group": "P-1", "cell": {"a": 7.243, "b": 9.137, "c": 9.471, "alpha": 67.24, "beta": 89.1, "gamma": 67.77}, "sites": [["C", "2i", 0.1376, 0.1238, 0.2699], ["C", "2i", 0.1539, 0.2295, 0.1221], ["C", "2i", 0.1694, 0.9534, 0.3101], ["C", "2i", 0.2007, 0.1605, 0.013], ["C", "2i", 0.2176, 0.8815, 0.2023], ["C", "2i", 0.2247, 0.3808, 0.7459], ["C", "2i", 0.2307, 0.9878, 0.0579], ["C", "2i", 0.2338, 0.2213, 0.8501], ["C", "2i", 0.2645, 0.4003, 0.5977], ["C", "2i", 0.2835, 0.083, 0.8034], ["C", "2i", 0.2839, 0.9305, 0.9364], ["C", "2i", 0.3069, 0.6491, 0.1215], ["C", "2i", 0.3124, 0.2653, 0.5523], ["C", "2i", 0.3225, 0.1046, 0.655], ["C", "2i", 0.3229, 0.7639, 0.9685], ["H", "2i", 0.1044, 0.1696, 0.3436], ["H", "2i", 0.1337, 0.3439, 0.0974], ["H", "2i", 0.1925, 0.4729, 0.7749], ["H", "2i", 0.2588, 0.5069, 0.5269], ["H", "2i", 0.3382, 0.2823, 0.4519], ["H", "2i", 0.3547, 0.0136, 0.6246], ["H", "2i", 0.3602, 0.7217, 0.8928], ["O", "2i", 0.2525, 0.713, 0.2351], ["O", "2i", 0.3368, 0.4993, 0.1607], ["F", "2i", 0.1577, 0.854, 0.4555]]}}, "values": {"formation_energy_eV_per_atom": -0.164, "energy_above_hull_meV_per_atom": 262, "cohesive_energy_eV_per_atom": 5.71, "band_gap_eV": 2.13, "gap_is_direct": false, "least_direct_gap_eV": 2.18, "density_g_per_cm3": 1.59, "volume_Å3_per_atom": 9.94, "magnetic_order": "none", "covalent_groups_of_non_metals_per_formula_unit": {"C15H7FO2": 1}, "dimensions_of_bonding": 0, "is_polar": false, "nearest_neighbours_Å": {"C–H": 1.08, "C–O": 1.21, "C–F": 1.34, "C–C": 1.36}, "neighbours": {"C1, C2, C6, C9, C13, C14 and C15": "1 H at 1.08 to 1.09 Å and 2 C at 1.36 to 1.45 Å (C–C–C 118 to 122°)", "C3": "1 F at 1.34 Å and 2 C at 1.39 and 1.40 Å", "C4, C7 and C11": "3 C at 1.36 to 1.47 Å", "C5": "1 O at 1.35 Å and 2 C at 1.37 and 1.40 Å", "C8 and C10": "3 C at 1.38 to 1.47 Å", "C12": "2 O at 1.21 and 1.40 Å and 1 C at 1.45 Å", "H1, H2, H3, H4, H5, H6 and H7": "1 C at 1.08 to 1.09 Å", "O1": "2 C at 1.35 and 1.40 Å (120° apart)", "O2": "1 C at 1.21 Å", "F": "1 C at 1.34 Å"}, "lowest_mixture_of_other_formulas": [{"formula": "C", "share_of_atoms": 0.58}, {"formula": "(H3O)F", "space_group": "Pnma", "share_of_atoms": 0.2, "formation_energy_eV_per_atom": -1.363, "structure_is_from": "the Materials Project"}, {"formula": "H2O", "space_group": "R-3", "share_of_atoms": 0.12, "formation_energy_eV_per_atom": -1.067, "structure_is_from": "the Materials Project"}, {"formula": "CH4", "space_group": "I-43m", "share_of_atoms": 0.1, "formation_energy_eV_per_atom": -0.258, "structure_is_from": "the Materials Project"}], "energy_above_that_mixture_meV_per_atom": 262}, "measured": ["Measured at an unlisted temperature: a = 7.243 Å, b = 9.137 Å, c = 9.471 Å, α = 67.24°, β = 89.10° and γ = 67.77° (Wu et al., Organic letters, 2015; COD 1540590). The relaxed volume is 6.0% smaller. In the measured cell, the relaxed fractional coordinates put every atom but H within 0.13 Å of its measured place, and every H within 0.30 Å. A measured place of H is often rough, above all where it was found with X-rays, which hardly see H and put it too near the atom that it is bonded to."], "notes_on_the_results": {"notes": ["DFT reaches this structure both by itself and after a learned potential has taken the relaxation's first steps. No distortion of lower symmetry was looked for, except any that an order of spins or orbitals brings, so the crystal may be unstable against one.", "Its volume ends 6% smaller than in the measured structure from which it began. The calculation leaves out thermal and zero-point expansion.", "The strongest bonds, judged by their lengths, form separate C₁₅H₇O₂F groups, and the shortest contact between those is H–O at 2.31 Å. Between atoms other than H it is F–F at 3.02 Å.", "No moments survive from a start with parallel spins.", "The band gap is indirect, from the zone-boundary point k = (0.5, 0, −0.5) to a point near k = (0.24, 0.25, −0.01). The least direct gap lies at the zone-boundary point k = (0.5, 0.5, 0). Here k is in the reciprocal axes of the conventional cell."]}, "run_times": {"relaxation_and_ground_state": ["The learned potential PET-MAD, first guess at the structure, which DFT may not use (50 atoms): 50 s on 4 vCPUs (AMD EPYC).", "r²SCAN+rVV10 single point, 2 runs (50 atoms, spin-polarised): 10 s (3×3×3 k-mesh) and 16 s (24 k-points) on 16 vCPUs (AMD EPYC).", "r²SCAN+rVV10 relaxation, 4 runs (50 atoms): from 8 s (24 k-points, 2 steps) to 30 s (3×3×3 k-mesh, 14 steps) on 16 vCPUs (AMD EPYC), summing to 68 s.", "r²SCAN+rVV10 single point with band energies, 2 runs (50 atoms, 24 k-points): 14 s (bands at 59 k-points) and 22 s (bands at 108 k-points) on 16 vCPUs (AMD EPYC).", "Together these used 38 vCPU-minutes."]}}